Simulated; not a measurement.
{"formula": "ZrC", "space_group": "Fm-3m", "property": "the elastic constants, and the bulk, shear and Young's moduli, in HSE06+D3", "method": {"name": "small strains in HSE06, starting from the crystal as relaxed in HSE06+D3", "program": "dft", "run_in": "HSE06+D3", "as_run": ["The DFT code strained the relaxed crystal in HSE06+D3. Its stresses are corrected for a coarse k-mesh by runs of r²SCAN+rVV10. r²SCAN has next to no gap there, so that correction is rough."], "in_general": "The crystal is relaxed in HSE06, with D3 dispersion if its ground state is in HSE06+D3 or has layers, chains or molecules, and strained slightly along each independent direction, in its magnetic order. Each cell's atoms are relaxed on a coarse k-mesh, and r²SCAN's change of stress on a fine one corrects for that, except in magnetic, correlated or nearly gapless insulators. The moduli are Hill's means at 0 K. The DFT code relaxes the crystal and each strained cell's atoms, and gives the stresses. Our own scripts combine them and fit the constants."}, "caution": "Some of these results are doubtful; see the notes after them.", "structure": {"cell": {"a": 4.644}, "sites": [["Zr", "4a", 0, 0, 0], ["C", "4b", 0.5, 0.5, 0.5]], "relaxed_in": "HSE06+D3", "starting_structure": "a measured one from the Crystallography Open Database"}, "values": {"bulk_modulus_in_HSE06+D3_in_GPa": 252, "shear_modulus_in_HSE06+D3_in_GPa": 195, "Young's_modulus_in_HSE06+D3_in_GPa": 464}, "notes_on_the_results": {"notes": ["The DFT code strained the relaxed crystal in HSE06+D3. Its stresses are corrected for a coarse k-mesh by runs of r²SCAN+rVV10. r²SCAN has next to no gap there, so that correction is rough.", "Elastic constants in GPa (atoms relaxed under strains of about 2%): C₁₁ = 547, C₁₂ = 105, C₄₄ = 179.", "A polycrystal, by Hill's mean: bulk modulus 252 GPa, shear modulus 195 GPa, Young's modulus 464 GPa, Poisson's ratio 0.19.", "With 2,744 k-points on the coarse mesh in place of 1,728, the bulk and shear moduli are 252 and 194 GPa, and single strains' stiffnesses move by up to 1%.", "Held at the hybrid's lattice and not its own, and with its atoms relaxed, r²SCAN+rVV10 gives a bulk modulus of 271 GPa and a shear modulus of 189 GPa."], "on_the_method": {"caveats": ["With 2,744 k-points on the coarse mesh in place of 1,728, the bulk and shear moduli are 252 and 194 GPa, and single strains' stiffnesses move by up to 1%."]}}, "run_times": {"this_calculation": ["r²SCAN+rVV10 relaxation in a fixed cell for the elastic constants (2 atoms, 25×25×25 k-mesh, 1 step): 5 s on 4 vCPUs (Intel Xeon).", "r²SCAN+rVV10 relaxation in a fixed cell for the elastic constants, 2 runs (2 atoms, 25×25×25 k-mesh, 1 step): 10 s each on 16 vCPUs (Intel Xeon).", "HSE06+D3 relaxation in a fixed cell for the elastic constants, 2 runs (2 atoms, 12×12×12 k-mesh, 1 step): 49 to 98 s each on 16 vCPUs (Intel Xeon).", "r²SCAN+rVV10 single point for the elastic constants, 6 runs (2 atoms): from 2 s (12×12×12 k-mesh) to 29 s (25×25×25 k-mesh) on 4 vCPUs, summing to 68 s.", "HSE06+D3 single point for the elastic constants, 2 runs (2 atoms, 14×14×14 k-mesh): 2.3 to 2.5 min each on 16 vCPUs (Intel Xeon).", "Together these used 2.1 vCPU-hours."]}}